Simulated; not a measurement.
{"formula": "C10H8CuN2O6V2", "space_group": "P-1", "property": "magnetic ground state among collinear orders", "method": {"name": "r²SCAN+rVV10", "program": "dft", "known_error": "On insulators without a U in our tests, it told rightly whether a magnet has a net moment or is an antiferromagnet in 124 of 135, missed measured ordered moments by 0.4 μB on average, and gave an order to 9 of 22 that really have none. Its competing phases and elements may have used any of our builds. Put on one zero, their energies agreed within 0.13 meV per atom in nine of ten, but about one magnetic run in fifty ended in another state."}, "notes": ["The moments are spins alone, and a site's is that within a sphere whose radius is about 0.4 of its atom's shortest bond.", "A label such as N1 counts that element's sites, in the structure's order.", "r²SCAN binds monovalent Cu in oxides too weakly against divalent Cu and the metal, by about 0.1 eV for each Cu atom in our test against measurement. So it makes Cu₂O unstable against CuO and Cu, though the real one is stable.", "Without a U, the gap in r²SCAN+rVV10 of a compound with moments on an open d shell can be several times too narrow."], "caution": "Some of these results are doubtful; see the notes after them.", "structure": {"cell": {"a": 7.877, "b": 8.06, "c": 10.194, "alpha": 72.03, "beta": 85.17, "gamma": 76.37}, "sites": [["N", "2i", 0.0969, 0.2638, 0.0739], ["N", "2i", 0.12, 0.9119, 0.77], ["H", "2i", 0.0917, 0.4168, 0.6765], ["H", "2i", 0.1279, 0.7468, 0.1887], ["H", "2i", 0.1834, 0.0488, 0.5723], ["H", "2i", 0.317, 0.4794, 0.8059], ["H", "2i", 0.3109, 0.3746, 0.0616], ["H", "2i", 0.3398, 0.8202, 0.061], ["H", "2i", 0.4596, 0.0976, 0.6426], ["H", "2i", 0.459, 0.0218, 0.1111], ["Cu", "2i", 0.0795, 0.1624, 0.2794], ["V", "2i", 0.2344, 0.7316, 0.4709], ["V", "2i", 0.372, 0.3861, 0.3484], ["C", "2i", 0.0276, 0.766, 0.994], ["C", "2i", 0.0307, 0.7153, 0.137], ["C", "2i", 0.0931, 0.3746, 0.7883], ["C", "2i", 0.1566, 0.8542, 0.9054], ["C", "2i", 0.2173, 0.4099, 0.8588], ["C", "2i", 0.2163, 0.3505, 0.0021], ["C", "2i", 0.2237, 0.0006, 0.6789], ["C", "2i", 0.3082, 0.8762, 0.9526], ["C", "2i", 0.3753, 0.0294, 0.7189], ["C", "2i", 0.4192, 0.963, 0.8572], ["O", "2i", 0.0573, 0.7854, 0.5622], ["O", "2i", 0.2295, 0.89, 0.3227], ["O", "2i", 0.2358, 0.5239, 0.4421], ["O", "2i", 0.2701, 0.2328, 0.3334], ["O", "2i", 0.4117, 0.51, 0.1965], ["O", "2i", 0.4269, 0.7117, 0.5595]], "relaxed_in": "r²SCAN+rVV10", "starting_structure": "a measured one from the Crystallography Open Database"}, "values": {"magnetic_order": "ferromagnetic", "kind_of_order_is_decided_in_this_method": false, "net_moment_μB_per_formula_unit": 1.0, "magnetisation_T": 0.039, "site_moments_μB": {"N1": 0.05, "N2": 0.07, "Cu": 0.66, "O1": 0.04, "O4": 0.05}, "list_of_orders": [{"order": "spins opposed in all of the Cu–Cu pairs at 4.69 Å, all at 6.52 Å and all at 7.27 Å", "energy_meV_per_magnetic_atom": -0.1}, {"order": "spins opposed in all of the Cu–Cu pairs at 4.69 Å, all at 6.52 Å and none at 7.27 Å", "energy_meV_per_magnetic_atom": -0.1}, {"order": "spins opposed in none of the Cu–Cu pairs at 4.69 Å, all at 6.52 Å and all at 7.27 Å", "energy_meV_per_magnetic_atom": -0.1}, {"order": "spins opposed in all of the Cu–Cu pairs at 4.69 Å and none at 6.52 Å", "energy_meV_per_magnetic_atom": 0.0}, {"order": "parallel spins", "energy_meV_per_magnetic_atom": 0}]}, "ground_state": {"method": "r²SCAN+rVV10", "program": "dft", "energy_above_hull_meV_per_atom": 198}, "notes_on_the_results": {"notes": ["By their coarse meshes of k-points, the list's energies can be several meV off.", "The lowest orders that were compared lie within 1 meV per magnetic atom of each other, so in this method the crystal would order only below about 10 K, if at all, unless other pairs of spins couple more strongly.", "Its volume ends 8% smaller than in the measured structure from which it began. The calculation leaves out thermal and zero-point expansion.", "The magnetic order is undecided, since the lowest states are too close to rank with confidence. One of them has opposed spins and no net moment, and the values are for another.", "No state is clearly lower than this one, of those found from 17 collinear starts. The list's distances and energies, per Cu, are from rougher runs with fewer k-points, on the structure relaxed from parallel spins. With the full k-points, and relaxed only where that promised a gain, the best other state lies 0.1 meV per Cu lower. That is so slight that parallel spins are shown by convention. The gap depends on the order: in r²SCAN+rVV10 and on the same k-points, another state, with opposed spins and no net moment, has a gap that is 0.16 eV wider. The list leaves out further states, from 0.0 up."]}}